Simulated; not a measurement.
{"material": "amorphous SiO₂/largely crystalline HfO₂ with an oxide layer of 75% Pb and 25% V", "family": "dipole layers between amorphous silica and largely crystalline hafnia", "design": {"dopant": "Pb", "codopant": "V", "share": 25}, "added_cations_1e14_per_cm2": {"Pb": 5.44, "V": 1.81}, "method": "Learned potentials made this structure. NEP89 quenched the two films, and PET-MAD relaxed them, and then, with every mass set to 25 u, melted the middle of the stack at 5000 K, held it at 3200 K for 4.5 ps, cooled it to 1400 K in 9 ps and then to 100 K, and relaxed it. r²SCAN at 500 eV (PAW, Γ point, dipole correction) then relaxed it for up to 12 steps, towards 0.12 eV/Å. Atoms tagged 0 stayed where the potentials put them, and those tagged 2 moved as one body. The undoped stacks' and crystalline oxides' values were calculated beforehand in the DFT code, with the same PAW files. A threshold shift is the vacuum step of a blank, which is the same stack with a layer of HfO₂, less this stack's.", "check_against_measurements": "This method missed its check: for six elements, differences between mean shifts were 0.32 V off, where 0.25 was allowed and predicting no change gives 0.44. That supports a large change's direction, and not its size. The other quantities are unchecked. No measured shift was compared for Pb. No measured shift was compared for V.", "limits": "There is no silicon channel, gate metal or fixed charge, and the layer was put at the interface by hand. The potentials have no explicit long-range electrostatics. PET-MAD's energies favour large dipoles more than r²SCAN's do, so it probably exaggerates differences between layers. The slab's free faces can set its gap. The melt's height is fixed by an assumed volume for each oxide, which the added thickness mostly repeats.", "note": "This is one small glass. Its step scatters from glass to glass by 0.6 to 1.2 V, depending on the layer, so only the mean of many is a prediction. A state's shares are as the DFT code divides it among the atoms, and another division would give other shares.", "zero_of_the_shifts": "The blank only adds HfO₂ to HfO₂, which should shift nothing, yet its vacuum step lies 0.26 ± 0.05 V from that of the stack with no layer, for an unknown cause. So the zero of these shifts is unsure by about that much, and those from the blank were mostly more negative than the measured ones.", "threshold_shift_of_all_cells_V": {"mean": -0.784, "standard_error": 0.07, "cells": 127, "mean_from_the_stack_with_no_layer": -0.523}, "r2SCAN": {"vacuum_step_hafnia_less_silica_eV": 0.015, "slab_gap_eV": 2.961, "highest_filled_state_shares": {"O": 0.95, "Si": 0.0, "Hf": 0.04, "Pb": 0.01, "V": 0.0}, "lowest_empty_state_shares": {"O": 0.27, "Si": 0.0, "Hf": 0.03, "Pb": 0.03, "V": 0.67}, "threshold_shift_V": -1.6, "largest_force_left_eV_per_angstrom": 0.127, "dopants": {"Pb": {"effective_coordination_number": 3.57, "oxygen_bond_angstrom": 2.367, "share_of_its_oxygens_on_Si": 0.19, "share_of_its_oxygens_on_Hf": 0.81}, "V": {"effective_coordination_number": 3.96, "oxygen_bond_angstrom": 1.712, "share_of_its_oxygens_on_Si": 0.0, "share_of_its_oxygens_on_Hf": 0.75}}, "Si_O_Si_bridges": 46, "oxygens_on_one_Si": 4, "O_O_bonds": 0}, "structure_from_the_learned_potentials": {"cell_angstrom": [10.5, 10.5, 29.0], "elements": "O O Si O O O O Si O O O Si O O O Si O Si Si O O O O O O O Si O Si Si O O O Si O O Si O Si O Si O O O O Si O O Si O Si O O O O Si O O Si O O Si Si O O Si Si O Si Si O O O Hf O Hf O Hf Hf Hf Hf Hf O O O O O Hf O O O O O O O Hf O Hf O Hf O Hf O O Hf O Hf O Hf O O O Hf O O O O Hf O O O O O Hf O Hf Hf O O O Hf O Hf O O O O Hf O Hf O O O O Pb Pb Pb O O O O O O Pb Pb Pb V O O V O O O", "tags": "0111011001111001111101001101100101010000011001100000110001111011000011011112221212222212111212112221222111221211112221221212112112111111222221211111111111111111111", "positions_angstrom": [[8.967, 6.445, 8.076], [10.432, 9.663, 12.56], [1.508, 3.162, 11.808], [5.119, 6.716, 9.656], [9.405, 0.626, 7.962], [0.24, 4.114, 12.234], [9.264, 5.036, 10.244], [9.169, 3.607, 6.207], [5.308, 5.463, 5.248], [7.74, 3.175, 14.956], [8.949, 7.256, 12.72], [7.65, 7.783, 11.86], [4.063, 7.932, 11.68], [7.286, 8.563, 7.84], [1.901, 3.538, 7.489], [0.932, 0.103, 11.755], [8.596, 0.066, 10.472], [2.039, 4.324, 8.887], [9.74, 10.326, 9.342], [3.058, 9.388, 9.63], [4.008, 9.13, 7.329], [3.608, 4.733, 9.03], [6.119, 5.39, 7.681], [0.86, 5.498, 8.75], [4.809, 0.013, 11.288], [7.148, 9.193, 12.395], [3.455, 10.267, 8.324], [8.064, 4.209, 12.539], [3.633, 9.408, 11.146], [6.698, 5.622, 6.129], [3.082, 10.198, 5.167], [0.635, 0.128, 10.124], [2.336, 0.606, 7.501], [7.981, 1.405, 11.134], [7.866, 4.524, 5.782], [1.103, 1.652, 12.183], [9.377, 0.523, 6.335], [7.292, 7.122, 5.774], [1.704, 3.716, 5.886], [3.676, 7.601, 5.033], [1.979, 0.696, 5.906], [2.391, 9.87, 12.062], [6.392, 6.73, 12.071], [3.804, 6.419, 7.213], [4.608, 0.813, 8.847], [4.368, 3.68, 12.158], [6.66, 1.678, 10.24], [8.884, 2.026, 5.883], [8.414, 7.812, 8.751], [9.402, 3.874, 7.792], [4.685, 5.792, 8.404], [0.396, 0.261, 5.758], [1.716, 3.422, 10.205], [2.826, 3.511, 12.71], [2.661, 4.949, 5.324], [9.754, 5.168, 8.697], [0.123, 4.007, 5.525], [9.118, 2.532, 10.829], [7.217, 3.099, 13.431], [4.356, 5.234, 11.705], [7.917, 7.636, 10.261], [7.172, 8.71, 6.206], [9.273, 4.002, 11.493], [4.407, 2.622, 10.917], [8.358, 9.813, 5.837], [4.127, 9.036, 5.712], [3.829, 6.07, 5.63], [2.122, 2.226, 5.33], [5.002, 6.642, 11.275], [5.116, 1.293, 10.315], [5.762, 9.239, 5.54], [9.738, 8.762, 8.896], [1.835, 2.09, 18.199], [8.385, 4.608, 16.367], [3.566, 9.745, 20.292], [3.669, 9.518, 22.432], [0.167, 5.637, 23.912], [1.916, 1.682, 23.535], [3.607, 8.545, 18.727], [7.164, 4.274, 22.442], [5.456, 6.057, 19.925], [1.917, 6.934, 23.54], [8.907, 5.684, 21.96], [7.169, 8.082, 23.967], [8.905, 0.434, 21.949], [0.167, 8.08, 23.962], [0.036, 6.94, 19.64], [0.166, 4.271, 22.437], [9.126, 9.469, 18.233], [2.119, 7.268, 18.203], [8.772, 4.298, 18.331], [5.42, 8.404, 22.151], [3.744, 3.943, 16.23], [1.916, 5.683, 21.956], [6.707, 10.323, 17.7], [0.402, 8.471, 18.324], [7.164, 2.829, 23.964], [7.166, 9.52, 22.432], [8.913, 3.158, 22.148], [8.752, 5.732, 19.763], [8.916, 8.404, 22.148], [0.165, 9.519, 22.433], [7.161, 0.387, 23.906], [1.903, 9.817, 18.309], [9.677, 7.728, 14.715], [4.919, 5.013, 18.212], [8.912, 1.683, 23.534], [5.415, 3.157, 22.15], [2.022, 0.706, 19.819], [5.418, 5.686, 21.958], [4.959, 1.998, 17.649], [3.692, 1.893, 19.936], [0.016, 3.105, 18.591], [7.583, 1.638, 12.713], [3.668, 0.384, 23.905], [1.918, 3.154, 22.145], [0.167, 2.827, 23.957], [9.176, 0.355, 19.813], [5.414, 0.434, 21.946], [3.667, 8.079, 23.962], [4.197, 9.771, 17.008], [1.917, 8.404, 22.148], [3.906, 6.642, 15.96], [5.418, 6.933, 23.545], [9.438, 5.932, 15.424], [3.451, 3.311, 18.46], [5.414, 1.68, 23.535], [8.182, 8.938, 15.234], [3.537, 4.472, 20.232], [0.158, 0.386, 23.905], [7.343, 8.417, 18.669], [7.005, 4.578, 20.331], [1.872, 5.884, 19.791], [9.024, 1.648, 18.284], [1.026, 7.304, 13.859], [0.115, 4.468, 20.247], [7.163, 5.637, 23.922], [8.915, 6.934, 23.544], [3.663, 2.826, 23.964], [3.667, 4.271, 22.439], [1.914, 0.432, 21.952], [0.228, 1.722, 20.14], [3.666, 5.636, 23.914], [6.413, 5.268, 15.96], [6.163, 8.964, 14.326], [1.355, 4.794, 15.776], [5.908, 1.652, 20.051], [3.643, 7.017, 20.155], [8.314, 6.788, 17.987], [0.402, 8.397, 16.24], [0.257, 9.65, 20.255], [5.604, 3.393, 13.178], [5.459, 7.731, 18.446], [2.464, 8.456, 15.142], [0.531, 7.549, 11.731], [8.578, 0.695, 16.155], [4.776, 5.29, 16.472], [5.979, 0.664, 15.294], [7.209, 7.125, 20.246], [5.368, 0.498, 16.871], [1.752, 4.599, 18.182], [10.203, 3.479, 16.464], [7.389, 9.823, 20.249]]}, "structure_after_r2SCAN": {"cell_angstrom": [10.5, 10.5, 29.0], "elements": "O O Si O O O O Si O O O Si O O O Si O Si Si O O O O O O O Si O Si Si O O O Si O O Si O Si O Si O O O O Si O O Si O Si O O O O Si O O Si O O Si Si O O Si Si O Si Si O O O Hf O Hf O Hf Hf Hf Hf Hf O O O O O Hf O O O O O O O Hf O Hf O Hf O Hf O O Hf O Hf O Hf O O O Hf O O O O Hf O O O O O Hf O Hf Hf O O O Hf O Hf O O O O Hf O Hf O O O O Pb Pb Pb O O O O O O Pb Pb Pb V O O V O O O", "tags": "0111011001111001111101001101100101010000011001100000110001111011000011011112221212222212111212112221222111221211112221221212112112111111222221211111111111111111111", "positions_angstrom": [[8.967, 6.445, 8.076], [10.304, 9.723, 12.6], [1.416, 3.162, 11.789], [5.069, 6.743, 9.641], [9.405, 0.626, 7.962], [0.133, 4.085, 12.22], [9.219, 4.997, 10.221], [9.169, 3.607, 6.207], [5.308, 5.463, 5.248], [7.509, 3.079, 14.84], [8.797, 7.384, 12.66], [7.499, 7.836, 11.786], [3.977, 7.966, 11.643], [7.286, 8.563, 7.84], [1.901, 3.538, 7.489], [0.829, 0.111, 11.775], [8.507, 0.025, 10.406], [2.029, 4.322, 8.888], [9.705, 10.316, 9.334], [2.995, 9.421, 9.621], [4.008, 9.13, 7.329], [3.598, 4.73, 9.017], [6.119, 5.39, 7.681], [0.86, 5.498, 8.75], [4.643, 0.102, 11.323], [6.927, 9.255, 12.188], [3.455, 10.267, 8.324], [7.948, 4.151, 12.462], [3.526, 9.441, 11.147], [6.698, 5.622, 6.129], [3.082, 10.198, 5.167], [0.565, 0.147, 10.147], [2.336, 0.606, 7.501], [7.899, 1.352, 11.084], [7.866, 4.524, 5.782], [1.048, 1.652, 12.194], [9.377, 0.523, 6.335], [7.292, 7.122, 5.774], [1.704, 3.716, 5.886], [3.676, 7.601, 5.033], [1.979, 0.696, 5.906], [2.26, 9.832, 12.062], [6.294, 6.738, 12.048], [3.804, 6.419, 7.213], [4.608, 0.813, 8.847], [4.242, 3.719, 12.08], [6.584, 1.694, 10.22], [8.884, 2.026, 5.883], [8.414, 7.812, 8.751], [9.402, 3.874, 7.792], [4.685, 5.792, 8.404], [0.396, 0.261, 5.758], [1.649, 3.42, 10.19], [2.724, 3.544, 12.672], [2.661, 4.949, 5.324], [9.754, 5.168, 8.697], [0.123, 4.007, 5.525], [9.056, 2.472, 10.798], [7.056, 3.035, 13.312], [4.215, 5.284, 11.667], [7.851, 7.594, 10.219], [7.172, 8.71, 6.206], [9.184, 3.949, 11.45], [4.3, 2.681, 10.824], [8.358, 9.813, 5.837], [4.127, 9.036, 5.712], [3.829, 6.07, 5.63], [2.122, 2.226, 5.33], [4.905, 6.673, 11.257], [5.032, 1.331, 10.317], [5.762, 9.239, 5.54], [9.736, 8.754, 8.898], [1.568, 2.522, 17.858], [8.185, 4.649, 16.041], [3.288, 10.185, 19.945], [3.386, 9.98, 22.078], [-0.115, 6.099, 23.558], [1.633, 2.144, 23.181], [3.305, 8.982, 18.392], [6.882, 4.736, 22.088], [5.236, 6.509, 19.556], [1.635, 7.396, 23.186], [8.624, 6.147, 21.606], [6.886, 8.544, 23.613], [8.622, 0.896, 21.595], [-0.116, 8.542, 23.608], [-0.065, 7.418, 19.612], [-0.116, 4.733, 22.083], [8.897, 10.2, 17.889], [1.784, 7.714, 17.806], [8.621, 4.992, 17.931], [5.137, 8.866, 21.797], [3.476, 4.29, 15.894], [1.633, 6.146, 21.602], [6.506, 10.769, 17.125], [-0.015, 8.853, 18.155], [6.882, 3.291, 23.61], [6.884, 9.982, 22.078], [8.631, 3.62, 21.794], [8.596, 6.3, 19.474], [8.633, 8.866, 21.794], [-0.117, 9.981, 22.079], [6.879, 0.849, 23.552], [1.573, 10.223, 18.002], [9.328, 7.988, 14.652], [4.657, 5.464, 17.846], [8.63, 2.146, 23.18], [5.132, 3.62, 21.796], [1.75, 1.123, 19.454], [5.136, 6.148, 21.604], [4.737, 2.448, 17.273], [3.437, 2.307, 19.552], [-0.217, 3.591, 18.27], [7.468, 1.575, 12.646], [3.386, 0.846, 23.551], [1.636, 3.617, 21.791], [-0.116, 3.29, 23.603], [8.874, 0.963, 19.494], [5.131, 0.897, 21.592], [3.385, 8.541, 23.608], [3.912, 10.241, 16.774], [1.634, 8.867, 21.794], [3.85, 6.96, 15.511], [5.136, 7.395, 23.191], [9.07, 6.18, 15.28], [3.189, 3.725, 18.093], [5.132, 2.142, 23.181], [7.757, 9.111, 15.069], [3.273, 4.887, 19.874], [-0.124, 0.849, 23.551], [7.084, 9.013, 18.315], [6.765, 5.058, 19.96], [1.666, 6.312, 19.443], [8.617, 2.317, 18.013], [0.786, 7.387, 13.929], [-0.149, 4.92, 19.908], [6.881, 6.1, 23.568], [8.633, 7.397, 23.19], [3.381, 3.289, 23.61], [3.384, 4.733, 22.085], [1.631, 0.894, 21.598], [-0.023, 2.204, 19.784], [3.384, 6.099, 23.56], [6.236, 5.385, 15.618], [5.79, 9.213, 14.101], [1.173, 5.06, 15.379], [5.638, 2.16, 19.704], [3.39, 7.447, 19.773], [8.598, 7.724, 17.915], [-0.011, 8.909, 16.021], [-0.1, 10.14, 19.93], [5.484, 3.401, 13.052], [5.224, 8.218, 18.086], [2.074, 8.835, 15.104], [0.412, 7.545, 11.801], [8.602, 0.91, 15.954], [4.598, 5.588, 16.093], [5.328, 0.996, 14.796], [6.957, 7.584, 19.809], [5.063, 0.949, 16.446], [1.488, 5.029, 17.814], [10.012, 3.699, 16.127], [7.083, 10.325, 19.864]]}, "run_times": ["melt and quench of 2 cells with the learned potential PET-MAD, 64 runs (163 atoms): 3,244 to 5,828 s each on 4 vCPUs (AMD EPYC, Intel Xeon).", "r²SCAN relaxation, 127 runs (163 atoms): 108 to 819 s each on 16 vCPUs (AMD EPYC, Intel Xeon).", "HSE06 single point, 4 runs (163 atoms): 756 to 891 s each on 16 vCPUs (AMD EPYC)."]}